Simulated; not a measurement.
{"material": "amorphous B₅₆Si₂₂H₁₄O₈ at 1.694 g/cm³", "family": "covalent amorphous films", "design": {"base": "B", "second": "H", "second_percent": 14, "third": "O", "third_percent": 8, "fourth": "Si", "fourth_percent": 22, "packing": 73}, "nominal_atomic_percent": {"B": 56.0, "H": 14.0, "O": 8.0, "Si": 22.0}, "method": "One cell of this glass, which learned potentials quenched from the melt and DFT then relaxed. One cell's values scatter about the glass's. Springs hindered gas molecules from forming while it was hot, and O from bonding to C or H. The density is an input. So fast a quench leaves far more dangling bonds than a real film has, and the composition may really crystallise or unmix. VASP then calculated the cells in r²SCAN+rVV10 at one k-point, without spin. A cell counts as relaxed if no force is over 0.15 eV/Å. A learned potential proposes how the ions follow a strain or a field, and directions in which it slides are pinned. That can leave one cell's modulus a fifth too high. The moduli are Voigt's averages, an upper bound. Neighbours are counted within 0.4 Å of the sum of their covalent radii but not across four-membered rings, and their means are over the atoms other than hydrogen. The mean bond length averages each kind of bond's median, and leaves out bonds to hydrogen. The formation energy is from the elements' crystals and molecules, whose runs had their own cutoff and k-meshes, with no correction. The electrons' responses are plain r²SCAN's. The spectrum is of independent electrons on a finer mesh, with the empty bands raised by HSE06's shift. The index is at 633 nm, from ε∞ in a finite field, with that spectrum's dispersion. A defect's absorption can pull a cell's index below √ε∞.", "check_against_measurements": {"summary": "Against measurements on deposited films, at their measured densities, this method's mean error, and its root-mean-square error in a change, were: Young's modulus 15% high and 31% (9 cases, and 4 with no value); index 31% high and 76% (10 cases, and 7 with no value); dielectric constant κ 4% low and 23% (13 cases, and 1 with no value). Over amorphous materials of all sorts, they were 1% high and 2% for 50 bond lengths, and 1% high and 13% for 53 coordination numbers. The index did no better than predicting no change. No formation energy or thermal conductivity was compared.", "properties": {"Young's modulus": {"bar": "missed, with an error in a change of 31%, against a bar of 22% and 143% for predicting no change", "least_change_taken_as_resolved": "37%"}, "dielectric constant κ": {"bar": "missed, with an error in a change of 23%, against a bar of 15% and 40% for predicting no change", "least_change_taken_as_resolved": "27%"}, "mean bond length": {"bar": "missed, with an error in a change of 2.7% among films, against a bar of 2% and 22% for predicting no change", "least_change_taken_as_resolved": "4%"}, "mean coordination number": {"bar": "missed, with an error in a change of 13% (15% among films), against a bar of 10% and 69% for predicting no change", "least_change_taken_as_resolved": "17%"}}, "failed": {"refractive index": "an error in a change of 76%, against a bar of 3.5% and 18% for predicting no change"}}, "atoms_in_the_cell": {"B": 61, "H": 15, "O": 9, "Si": 24}, "density_g_per_cm3": 1.694, "youngs_modulus_gpa": 75.578, "mean_coordination": 4.84, "mean_bond_length_angstrom": 1.86, "formation_energy_ev_per_atom": -0.092, "pressure_gpa": -0.444, "bulk_modulus_gpa": 43.494, "shear_modulus_gpa": 31.22, "hse06_gap_between_levels_at_gamma_ev": 0.681, "failures": ["It gave no response to a field. Its ε∞ was very uneven or far too large, as a level in the gap can make it, and is left out."], "structure_from_the_learned_potential": {"cubic_cell_side_angstrom": 11.352, "positions_angstrom": {"B": [[0.906, 0.592, 4.783], [8.755, 3.434, 6.547], [5.993, 9.59, 6.859], [0.151, 8.907, 4.701], [4.306, 8.838, 6.718], [11.109, 3.873, 4.404], [7.095, 2.425, 10.354], [8.3, 1.187, 10.151], [6.879, 8.761, 5.426], [3.647, 4.505, 9.183], [7.274, 11.279, 9.678], [5.682, 1.602, 9.614], [7.12, 4.001, 4.079], [0.225, 10.437, 3.887], [3.833, 9.197, 3.767], [7.062, 10.485, 5.553], [7.903, 9.688, 10.2], [4.479, 10.572, 6.845], [0.681, 6.021, 1.275], [9.868, 0.431, 9.816], [8.592, 11.107, 10.947], [5.53, 7.811, 5.915], [9.807, 2.976, 3.398], [6.73, 9.711, 3.979], [8.462, 2.732, 9.414], [7.548, 3.03, 5.403], [8.445, 8.022, 7.831], [9.226, 6.074, 5.083], [3.438, 9.926, 5.451], [8.52, 4.21, 2.815], [4.352, 0.26, 5.453], [7.769, 4.871, 5.699], [8.177, 2.405, 7.75], [10.418, 3.598, 6.147], [9.415, 5.007, 6.624], [0.205, 9.07, 6.677], [9.313, 5.879, 3.211], [5.527, 8.328, 4.101], [10.057, 9.705, 4.158], [1.649, 4.938, 10.708], [11.092, 0.618, 6.067], [10.877, 5.171, 5.694], [8.138, 2.639, 3.815], [3.998, 8.15, 5.154], [10.392, 4.546, 2.884], [5.851, 11.335, 4.26], [0.24, 3.562, 0.719], [9.659, 10.039, 9.996], [6.86, 2.988, 8.749], [9.678, 10.839, 8.318], [7.835, 5.548, 3.972], [10.684, 10.544, 6.97], [8.674, 0.958, 8.542], [5.253, 9.983, 3.134], [4.003, 10.941, 3.936], [10.138, 9.163, 5.8], [10.778, 5.696, 4.111], [9.322, 2.469, 5.126], [5.868, 0.129, 6.246], [8.784, 9.405, 8.688], [0.591, 0.408, 3.043]], "H": [[7.501, 8.907, 11.017], [8.111, 4.154, 1.699], [10.531, 9.367, 10.451], [3.768, 1.28, 5.67], [6.365, 4.072, 8.685], [10.875, 0.972, 10.137], [3.724, 8.408, 7.667], [6.744, 2.961, 0.011], [3.968, 10.963, 7.847], [9.352, 3.498, 9.646], [9.286, 6.792, 2.44], [3.031, 8.8, 2.978], [4.684, 4.62, 9.748], [5.396, 10.063, 1.954], [4.539, 1.959, 9.641]], "O": [[1.328, 6.048, 0.072], [3.594, 3.903, 7.91], [9.686, 1.102, 5.49], [0.748, 7.063, 2.077], [11.064, 2.391, 0.922], [2.485, 4.983, 9.644], [1.108, 3.743, 11.04], [5.921, 0.24, 9.544], [11.322, 4.725, 1.596]], "Si": [[1.488, 10.232, 5.67], [0.427, 2.307, 6.889], [8.604, 0.192, 1.515], [4.928, 3.947, 6.588], [2.099, 3.822, 6.97], [0.172, 7.465, 7.868], [8.667, 7.869, 5.844], [2.441, 0.935, 3.4], [1.669, 2.918, 4.541], [1.211, 5.894, 6.599], [7.093, 6.615, 8.753], [8.492, 9.88, 3.049], [7.149, 1.085, 3.072], [5.316, 4.389, 3.275], [0.712, 7.145, 3.788], [6.103, 6.487, 3.547], [6.359, 2.026, 6.777], [9.438, 6.372, 8.133], [10.483, 1.476, 2.222], [6.225, 5.929, 6.649], [3.499, 4.444, 4.72], [9.038, 10.878, 5.613], [6.786, 8.905, 8.591], [2.683, 6.628, 4.927]]}}, "structure_relaxed_by_dft": {"cubic_cell_side_angstrom": 11.352, "positions_angstrom": {"B": [[0.958, 0.683, 4.812], [8.856, 3.42, 6.563], [5.992, 9.351, 6.866], [0.2, 8.964, 4.696], [4.321, 8.801, 6.73], [11.168, 4.007, 4.272], [7.048, 2.359, 10.348], [8.275, 1.126, 10.149], [6.897, 8.738, 5.39], [3.599, 4.434, 9.294], [7.288, 11.217, 9.635], [5.694, 1.42, 9.789], [7.117, 4.034, 4.179], [0.186, 10.481, 3.876], [3.823, 9.223, 3.773], [7.05, 10.41, 5.729], [7.955, 9.628, 10.213], [4.524, 10.522, 6.809], [0.57, 6.114, 1.202], [9.886, 0.402, 9.843], [8.596, 11.06, 10.973], [5.523, 7.771, 5.922], [9.793, 3.035, 3.422], [6.69, 9.68, 3.967], [8.455, 2.678, 9.446], [7.587, 2.993, 5.451], [8.55, 7.926, 7.832], [9.294, 6.087, 5.081], [3.473, 9.929, 5.41], [8.482, 4.272, 2.868], [4.358, 0.261, 5.455], [7.809, 4.84, 5.735], [8.235, 2.397, 7.756], [10.486, 3.569, 5.978], [9.482, 4.999, 6.596], [0.255, 9.102, 6.659], [9.259, 5.952, 3.229], [5.504, 8.312, 4.106], [10.059, 9.668, 4.169], [1.517, 5.018, 10.632], [11.034, 0.578, 6.01], [10.884, 5.199, 5.63], [8.133, 2.658, 3.844], [4.015, 8.135, 5.113], [10.34, 4.62, 2.859], [5.744, 0.046, 4.231], [0.102, 3.64, 0.647], [9.708, 10.009, 10.041], [6.912, 2.975, 8.733], [9.767, 10.804, 8.376], [7.845, 5.562, 4.045], [10.712, 10.569, 6.991], [8.7, 0.914, 8.546], [5.273, 10.086, 3.114], [3.971, 10.96, 3.892], [10.18, 9.119, 5.803], [10.796, 5.779, 4.047], [9.298, 2.454, 5.118], [5.898, 0.208, 6.08], [8.857, 9.326, 8.743], [0.521, 0.49, 3.068]], "H": [[7.479, 8.882, 11.019], [8.05, 4.212, 1.753], [10.572, 9.328, 10.515], [3.73, 1.246, 5.721], [6.365, 4.034, 8.641], [10.853, 1.002, 10.179], [3.699, 8.378, 7.658], [6.756, 2.983, 11.331], [4.038, 10.935, 7.814], [9.345, 3.416, 9.751], [9.188, 6.868, 2.461], [3.022, 8.842, 2.972], [4.576, 4.387, 9.962], [5.418, 10.155, 1.931], [4.55, 1.762, 9.922]], "O": [[1.201, 6.133, 11.347], [3.616, 3.873, 8.002], [9.66, 1.057, 5.455], [0.685, 7.157, 2.007], [10.984, 2.452, 0.907], [2.461, 5.037, 9.661], [0.904, 3.838, 10.917], [5.923, 0.091, 9.461], [11.208, 4.812, 1.525]], "Si": [[1.547, 10.283, 5.637], [0.615, 2.283, 6.578], [8.578, 0.26, 1.526], [4.941, 3.955, 6.647], [2.273, 3.878, 6.823], [0.224, 7.509, 7.936], [8.675, 7.847, 5.855], [2.412, 0.947, 3.357], [1.664, 2.982, 4.316], [1.22, 5.939, 6.574], [7.169, 6.499, 8.826], [8.457, 9.938, 3.111], [7.107, 1.118, 3.089], [5.282, 4.271, 3.294], [0.718, 7.215, 3.71], [6.048, 6.431, 3.718], [6.365, 2.031, 6.738], [9.524, 6.245, 8.25], [10.429, 1.562, 2.227], [6.26, 5.899, 6.705], [3.476, 4.481, 4.762], [8.995, 10.821, 5.574], [6.882, 8.757, 8.574], [2.666, 6.675, 4.883]]}}, "run_times": ["melt and quenches on learned NEPs in LAMMPS, and an anneal on PET-MAD-S 1.6, 6 runs (109 to 114 atoms): 2,849 to 3,878 s each on 4 vCPUs (AMD EPYC, Intel Xeon).", "r²SCAN+rVV10 relaxation in VASP, 6 runs (109 to 114 atoms): 940 to 1,607 s each on 16 vCPUs (AMD EPYC).", "r²SCAN response to a field in VASP, 4 runs (109 to 114 atoms): 1,043 to 2,151 s each on 16 vCPUs (AMD EPYC, Intel Xeon).", "r²SCAN response to a field in VASP (again, by damped steps, as the Born charges had missed their sum rule), 3 runs (109 to 114 atoms): 3,063 to 7,120 s each on 16 vCPUs (AMD EPYC).", "r²SCAN+rVV10 force constants in VASP, 4 runs (109 to 114 atoms): 741 to 1,851 s each on 16 vCPUs (AMD EPYC).", "r²SCAN+rVV10 elastic constants in VASP, 6 runs (109 to 114 atoms): 912 to 1,518 s each on 16 vCPUs (AMD EPYC, Intel Xeon).", "HSE06 levels in VASP, 4 runs (109 to 114 atoms): 72 to 135 s each on 16 vCPUs (AMD EPYC).", "r²SCAN optical spectrum in VASP, 4 runs (109 to 114 atoms): 352 to 511 s each on 16 vCPUs (AMD EPYC).", "r²SCAN response to a field in VASP (again, by damped steps, as the Born charges had missed their sum rule), with no result: 6,869 s on 16 vCPUs (AMD EPYC)."]}